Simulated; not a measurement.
{"formula": "Rb3MoO4", "space_group": "Pmn2_1", "property": "refractive index and optical absorption", "method": {"name": "r²SCAN+U+rVV10 by independent particles, moved to HSE06's gap, without excitons, local fields, phonons or spin–orbit coupling", "program": "dft", "known_error": "We have no test on magnets, and in our tests on 54 other crystals with direct gaps over 1.2 eV, it missed the refractive index measured below the gap by 3% on average."}, "notes": ["In a magnet one shift for all transitions is crude, and those within an ion's own shell, which colour many such crystals, are missing.", "The onsets share the error of HSE06's gap. In our one test on a magnet of a 4d or 5d metal HSE06's gap was about 2 eV wider than the measured one, and in 44 magnetic insulators of 3d metals it missed by 0.7 eV on average.", "The remaining notes are on the crystal's structure and ground state.", "r²SCAN+U+rVV10 can choose the wrong magnetic order, or give one to a crystal that really has none.", "A U can give moments to a compound with one d electron that really has none, as it does the metal SrVO₃, and VO₂, whose ions really pair."], "caution": "Some of these results are doubtful; see the notes after them.", "structure": {"cell": {"a": 8.891, "b": 6.043, "c": 6.264}, "sites": [["Rb", "2a", 0, 0.3119, 0], ["Rb", "4b", 0.2543, 0.2026, 0.4855], ["Mo", "2a", 0, 0.7768, 0.5021], ["O", "2a", 0, -0.0356, 0.7326], ["O", "2a", 0, 0.9157, 0.2415], ["O", "4b", 0.1871, 0.6508, 0.5232]], "relaxed_in": "r²SCAN+U+rVV10 (U = 2.7 eV on Mo)", "starting_structure": "a calculated one from the Alexandria database"}, "values": {"refractive_index_at_long_wavelengths": 1.81, "electronic_permittivity": 3.26, "refractive_index_at_589_nm": 1.89, "refractive_index_at_589_nm_by_polarisation": {"along a": 1.89, "along b": 1.89, "along c": 1.88}, "birefringence_at_long_wavelengths": 0.029, "birefringence_at_589_nm": 0.014, "abbe_number": null, "onset_of_direct_absorption_at_1_per_μm_eV": 2.07, "onset_above_band_gap_eV": 0.4, "onset_of_direct_absorption_at_10_per_μm_eV": 5.26, "direct_absorption_at_589_nm_per_μm": 1.1, "efficiency_of_an_ideal_solar_cell_0.5_μm_thick_by_direct_absorption_percent": 18.3}, "ground_state": {"method": "r²SCAN+U+rVV10", "program": "dft", "energy_above_hull_meV_per_atom": 21, "magnetic_order": "antiferromagnetic", "kind_of_order_is_decided_in_this_method": false}, "notes_on_the_results": {"notes": ["Every transition is moved up by 0.40 eV, which makes the least direct gap 1.70 eV, as in HSE06. The band gap in HSE06 is 1.68 eV, and without phonons nothing is absorbed between the two.", "The transition across r²SCAN+U+rVV10's least direct gap is weak: its Kane energy 2|p|²/m is 0.05 eV, as a mean over polarisations (0.00 along a, 0.14 along b and 0.00 along c). That is summed over the 2 transitions within about 0.03 eV of the lowest. No transition at that point up to 3.0 eV higher has a mean Kane energy of 1 eV.", "Direct absorption that is under 1 per μm, but can still matter in a thick piece, begins at the least direct gap of 1.70 eV.", "Some polarisation reaches 1 per μm at 1.88 eV, and at 2.20 eV all of them do, a spread of 0.31 eV. By axis, it is first reached at 2.20 eV along a, 1.88 eV along b and 2.12 eV along c.", "Up to 9 eV, the mean ε₂, smoothed by 0.1 eV, has 5 peaks, of which the lowest in energy and the most prominent are 0.41 at 2.8 eV, 2.8 at 5.9 eV, 3.0 at 6.7 eV and 4.6 at 7.9 eV.", "Light of 589 nm lies above the direct gap, so the index there is the real part of a complex one, which we haven't tested and which can change fast with the wavelength. The mean index rises by 0.0069 from 656 to 486 nm, for an Abbe number of 128.2, which doesn't count, since the crystal absorbs at or near those wavelengths.", "Sunlight (AM1.5G) offers 23.2 mA/cm² above the band gap of 1.68 eV, of which a film 500 nm thick on a mirror, with no reflection at its front, absorbs 14.6. With only the radiative loss of a perfect absorber with that gap, a film's efficiency would be 18.3%.", "The order of its spins splits polarisations that the given structure makes alike, so the spread of the onsets is unsure, and the birefringence may owe something to that order.", "HSE06 can hold up moments and open a false gap in a compound of a 4d or 5d metal that is really a metal, as many ruthenates and molybdates are.", "The remaining notes are on the crystal's structure and ground state.", "The crystal's relaxation moved far from the starting structure.", "Started from a learned potential's guess instead, DFT relaxes the crystal into another form, with space group P2_1 and 21.13 Å³ per atom, which is 6 meV per atom lower, and which the energy above the hull doesn't count.", "The lowest calculated mixture of competing phases rests on the fitted energy of Mo, with which that metal's compounds are usually off by 0.1 eV for each of its atoms, and seldom by over 0.3. Alloys and other metal-rich compounds of Mo are left out in r²SCAN+U+rVV10, and one of them might lower the mixture.", "The gap in r²SCAN+U+rVV10 may be too narrow, but a U on Mo or W can also open a gap in a crystal that is really a metal."]}, "run_times": {"this_property": ["HSE06 single point with band energies, 2 runs (32 atoms, 3×3×3 k-mesh, bands at 8 k-points, spin-polarised): 2.7 min each on 32 vCPUs (Intel Xeon).", "PBEsol+U single point, 2 runs (32 atoms, 4 k-points, spin-polarised): 15 to 20 s each on 4 vCPUs (Intel Xeon).", "PBEsol+U search for the lowest filling of the orbitals (32 atoms, 4 k-points, spin-polarised, light settings): 2.4 min on 4 vCPUs (Intel Xeon).", "r²SCAN+U+rVV10 single point with independent-particle optics (32 atoms, 54 k-points, 277 bands, k·p interpolation between the k-points, spin-polarised): 6.7 min on 16 vCPUs (Intel Xeon).", "r²SCAN+U+rVV10 single point with independent-particle optics (32 atoms, 54 k-points, 1 k-point for the optics, 65 empty bands, spin-polarised): 2.4 min on 16 vCPUs (Intel Xeon).", "Together these used 5.5 vCPU-hours."]}}